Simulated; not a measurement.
{"step": "CHNH2* → CHNH* + H*", "face": "Mo(110)", "about": "Part of a network of reactions for the thermal atomic layer deposition of Mo on itself. The slab was cut from the crystal at rev-vdW-DF2's lattice (a = 3.149 Å), and is 6.7 Å thick, with its lowest 50% of atoms held. In rev-vdW-DF2's tests of this slab with Cl, CO and an adatom, a finer k-mesh than the energies' moved an energy of adsorption by up to 0.03 eV (1.5%), a wider cell (where the site was the same) by 0.02 eV (0.8%), and more held layers by 0.02 eV (0.9%), where the percentages are of those energies' mean size. ", "method": "Plane-wave PAW DFT in our DFT code. rev-vdW-DF2 made the structures and vibrations, from starts that learned potentials proposed, and r²SCAN+rVV10, optB88-vdW and RPBE are single points on those structures. optB88-vdW is close kin to rev-vdW-DF2, so their agreement shows little, and RPBE has no dispersion, so it binds large fragments too weakly. A star marks what is adsorbed. Each fragment is alone in its cell on a clean face, where a film that grows is crowded and rough. Energies are electronic, with no zero-point energy unless they say so. The slab is Mo64, with its lowest 32 atoms held, in a cell of 1.12 nm² by 22.5 Å, with a dipole correction. Its k-mesh is 2×2 shifted for structures and 3×3 for energies, which are extrapolated from a Gaussian smearing of 0.2 eV. Each energy had a search for lower electronic states. rev-vdW-DF2's also tested for a magnet, and the other methods have spin only where it found one. Wavenumbers are with the slab held still, so by the reduced mass the stretch of a bond to one of its atoms is too low, by up to about half where that atom is much the lighter. Reactants and products are each at their lowest found, and apart, from runs that aren't among those timed here. Atoms count as bonded within 1.22 times the sum of their covalent radii plus 0.1 Å, and hollows of different stacking aren't told apart.", "search": "The learned potential PET-MAD began 18 scans and 40 guesses with the bonds half made, and refined the lowest, which it also tried at 24 other places. Another learned potential climbed from 32 copies of the lowest tops. DFT tried 3 of the lowest paths, and a lower one may exist. Moves between sites and conformers are taken to be faster than the step. One calculator jumped between all these structures, which is the likely cause of any warning on its trajectory's energy.", "known_errors": ["Against 15 barriers of small molecules on Ru, Rh, Ir and NiAl, derived from measurements (three are those of functionals that match molecular beams, one of them RPBE), the mean absolute error was 0.41 eV (46% of the mean size) in rev-vdW-DF2, 0.50 (55%) in r²SCAN+rVV10, 0.35 (39%) in optB88-vdW and 0.16 (18%) in RPBE. On average rev-vdW-DF2 put the 7 from the gas 0.56 eV (77%) too low, the 5 splittings on the surface 0.29 eV (31%) too low and the 3 recombinations 0.28 eV (22%) too high. In rev-vdW-DF2, 29 differences between them of over 0.2 eV (0.87 on average) were 58% off, and 86% had the right sign. So rev-vdW-DF2 missed our pass mark (0.2 eV and 25%, with differences under 50% off and 85% right in sign). RPBE met it. Trends between faces are barely tested. No measured case had a halogen, a precursor or a large ligand, or was on Mo or a silicide.", "A random 162 steps were searched again on PET-MAD alone, about three times as hard and from another seed. In rev-vdW-DF2 its top was over 0.1 eV lower (about 14% of a typical barrier) in 24, and that much higher in 11. Only 10 of the lower ones were converged saddles that lead to the products, and those were at most 0.5 eV lower.", "As a test of the program alone, VASP made r²SCAN+rVV10 single points on the same structures for 1099 steps of smaller fragments without spin. Its barriers differed from our DFT code's by a mean 0.004 eV (0.6% of their mean size), and by at most 0.03."], "outcome": "The top is a saddle that was converged on DFT's forces, with a negative curvature along its mode. DFT relaxations from its two sides gave the structures before and after it. Those could stop at 0.05 eV/Å, so either may be a shelf and no true minimum.", "top_above_the_reactants_eV": {"rev-vdW-DF2": 0.73, "r²SCAN+rVV10": 0.76, "optB88-vdW": 0.74, "RPBE": 0.82, "range": "0.09 eV, 12% of their mean size (0.03 eV without RPBE)"}, "reaction_energy_eV": {"rev-vdW-DF2": -1.14, "r²SCAN+rVV10": -1.28, "optB88-vdW": -1.13, "RPBE": -1.03, "range": "0.25 eV, 22% of their mean size (0.15 eV without RPBE)", "signs": "agree"}, "rates": {"about": "By transition-state theory, at kT/h over the highest in free energy of the top and the two sides, with no tunnelling, diffusion or count of equivalent paths. Where two fragments meet, a constant is per site, and is to be multiplied by both coverages. The adsorbate's atoms vibrate harmonically on a rigid slab, with imaginary modes and those under 50 cm⁻¹ raised to that, which understates the entropy of what is loosely bound.", "°C": [200, 300, 400], "forward": {"rev-vdW-DF2_zero_point_change_to_the_top_eV": -0.17, "rev-vdW-DF2_prefactor_over_the_top_at_300_°C_per_s": "9.2e+12", "log10_rate_constant_per_s": {"rev-vdW-DF2": [7.0, 8.1, 8.9], "r²SCAN+rVV10": [6.7, 7.8, 8.6], "optB88-vdW": [6.8, 8.0, 8.8], "RPBE": [6.0, 7.3, 8.2], "range": [1.0, 0.8, 0.7], "range_without_RPBE": [0.3, 0.3, 0.3]}}, "backward": {"rev-vdW-DF2_zero_point_change_to_the_top_eV": -0.04, "rev-vdW-DF2_prefactor_over_the_top_at_300_°C_per_s": "1.2e+13", "log10_rate_constant_per_s": {"rev-vdW-DF2": [-6.5, -3.0, -0.6], "r²SCAN+rVV10": [-8.3, -4.5, -1.9], "optB88-vdW": [-6.5, -3.1, -0.6], "RPBE": [-6.3, -2.8, -0.4], "range": [2.0, 1.7, 1.5], "range_without_RPBE": [1.8, 1.5, 1.3]}}}, "in_rev-vdW-DF2": {"apart": {"CHNH2*": "C to 3 Mo; H to 1 Mo; N to 1 Mo", "CHNH*": "C to 3 Mo; N to 3 Mo", "H*": "H to 3 Mo"}, "along_the_path": {"before": {"eV_against_the_top_on_the_structures_mesh": -0.66, "parting_N3–H4_Å": 1.02, "bonded": "C to 3 Mo; H to 1 Mo; N to 1 Mo"}, "top": {"eV_against_the_top_on_the_structures_mesh": 0.0, "parting_N3–H4_Å": 1.41, "bonded": "C to 3 Mo; N to 2 Mo; H to 1 Mo"}, "after": {"eV_against_the_top_on_the_structures_mesh": -1.91, "parting_N3–H4_Å": 3.12, "bonded": "C to 3 Mo; N to 3 Mo; H to 3 Mo"}}, "at_the_top": {"bonds_to_the_slab_Å": {"C1–Mo(s)": [2.15, 2.37, 2.44], "N3–Mo(s)": [2.14, 2.29], "H4–Mo(s)": [1.85]}, "own_bonds_Å": {"C1–H2": 1.1, "C1–N3": 1.44, "N3–H5": 1.03}, "bader_charge_e": -0.91, "bader_charges_e": {"C1": -0.29, "H2": 0.04, "N3": -1.08, "H4": 0.02, "H5": 0.39}, "work_function_eV": {"clean": 4.84, "with_it": 4.38}, "d_band_centre_of_the_bonded_atoms_when_clean_eV": -0.21, "largest_move_of_a_slab_atom_Å": 0.1, "wavenumbers_cm-1": "1253i 186 248 276 450 485 567 653 820 980 1106 1240 1559 2942 3333", "structure_Å": "C1 0.00 0.00 1.60; H2 0.47 -0.40 2.51; N3 -0.54 1.32 1.76; H4 -1.94 1.40 1.88; H5 -0.34 1.82 2.63; Mo(s) 1.65 -0.88 0.04; Mo(s) 0.75 1.66 0.09; Mo(s) -1.10 -0.97 0.04; Mo(s) -2.03 1.73 0.07"}}, "run_times": ["a search for a fragment's poses with the learned potential PET-MAD (69 atoms): 70 s on 16 vCPUs (AMD EPYC).", "a search for a step's saddles with the learned potential PET-MAD (69 atoms): 592 s on 16 vCPUs (AMD EPYC).", "rev-vdW-DF2 search for a saddle and its ends in our DFT code, with the learned potential PET-MAD choosing the steps, 2 runs (69 atoms): 384 to 564 s each on 16 vCPUs (AMD EPYC).", "rev-vdW-DF2 relaxation of a slab in our DFT code (64 atoms): 29 s on 16 vCPUs (AMD EPYC).", "rev-vdW-DF2 single point on a slab in our DFT code, with a search for lower electronic states, 3 runs (64 to 69 atoms): 19 to 242 s each on 16 vCPUs (AMD EPYC).", "r²SCAN+rVV10 single point on a slab in our DFT code, with a search for lower electronic states, 2 runs (64 to 69 atoms): 101 to 123 s each on 16 vCPUs (AMD EPYC).", "optB88-vdW single point on a slab in our DFT code, with a search for lower electronic states, 2 runs (64 to 69 atoms): 37 to 55 s each on 16 vCPUs (AMD EPYC).", "RPBE single point on a slab in our DFT code, with a search for lower electronic states, 2 runs (64 to 69 atoms): 32 to 45 s each on 16 vCPUs (AMD EPYC).", "searches for saddles and their ends with a learned potential, and not DFT (69 atoms): 14 s on one shared H100.", "rev-vdW-DF2 force constants of an adsorbate by finite differences in our DFT code (69 atoms): 376 s on 16 vCPUs (AMD EPYC)."]}